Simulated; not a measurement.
{"fragment": "Hf(HF)(NH)", "formula": "HfH2NF", "face": "HfN(100)", "about": "Part of a network of reactions for the thermal atomic layer deposition of HfN on itself. The slab was cut from the crystal at rev-vdW-DF2's lattice (a = 4.529 Å), and is 6.9 Å thick, with its lowest 50% of atoms held and Hf and N outermost. In rev-vdW-DF2 it had the lowest surface energy of 6 endings with the film's own formula, of 6 low-index faces that aren't polar, each in its smallest cell. In rev-vdW-DF2's tests of this slab with Cl, CO and an adatom, a finer k-mesh than the energies' moved an energy of adsorption by up to 0.02 eV (1.1%), a wider cell (where the site was the same) by 0.01 eV (0.6%), and more held layers by 0.07 eV (3.0%), where the percentages are of those energies' mean size. Its low work function can bring the program's warning of density in the vacuum, but 7.5 Å more vacuum moved the energies of NH₃, NH₂ and Br by at most 0.001 eV (0.1% of their binding). Vibrations are taken on a rigid slab, so by the reduced mass the stretch of a bond to one of its N, other than H's, can be a quarter or more too low.", "method": "Plane-wave PAW DFT. rev-vdW-DF2 made the structures and vibrations, from starts that learned potentials proposed, and r²SCAN+rVV10, optB88-vdW and RPBE are single points on those structures. optB88-vdW is close kin to rev-vdW-DF2, so their agreement shows little, and RPBE has no dispersion, so it binds large fragments too weakly. A star marks what is adsorbed. Each fragment is alone in its cell on a clean face, where a film that grows is crowded and rough. Energies are electronic, with no zero-point energy unless they say so. The slab is Hf40N40, with its lowest 40 atoms held, in a cell of 1.03 nm² by 22.5 Å, with a dipole correction. Its k-mesh is 2×2 shifted for structures and 3×3 for energies, which are extrapolated from a Gaussian smearing of 0.2 eV. Each energy had a search for lower electronic states. rev-vdW-DF2's also tested for a magnet, and the other methods have spin only where it found one. Free molecules and solids were relaxed in rev-vdW-DF2 too, in cells and meshes of their own, and each method has one cutoff for them and the slab. Atoms count as bonded within 1.22 times the sum of their covalent radii plus 0.1 Å, and hollows of different stacking aren't told apart. Wavenumbers are with the slab held still, so by the reduced mass the stretch of a bond to one of its atoms is too low, by up to about half where that atom is much the lighter.", "search": "The learned potential PET-MAD relaxed 112 starts, which were made by docking it at random sites. Another learned potential relaxed 144 more starts. DFT relaxed 2 of the proposed structures.", "known_errors": ["Against 9 binding energies of H, O and small molecules on Ru, Rh and Ir, derived from measurements, the mean absolute error was 0.33 eV (29% of the mean size) in rev-vdW-DF2, 0.49 (43%) in r²SCAN+rVV10, 0.33 (29%) in optB88-vdW and 0.29 (25%) in RPBE. In rev-vdW-DF2, all of them were too strong. RPBE's error is mostly that of NH₃ and two alkanes, which it binds too weakly or not at all. In rev-vdW-DF2, 7 differences between them of over 0.2 eV (0.61 on average) were 25% off, and 100% had the right sign. So rev-vdW-DF2 missed our pass mark (0.2 eV and 25%, with differences under 50% off and 85% right in sign). Trends between faces are barely tested. No measured case had a halogen, a precursor or a large ligand, or was on Mo or a compound.", "In all 26 whole reactions that were checked against tabulated enthalpies (of metal halides, carbonyls and RuO₄), all four methods put the way from the gaseous precursor to the film too far uphill, by a mean 1.6 to 1.9 eV a molecule (47% to 57% of the mean size). Their spread doesn't show this error, and how it's shared among the steps is unknown.", "A random 75 early fragments were searched again, about three times as hard and from another seed. In rev-vdW-DF2 that found a state over 0.1 eV lower (3% of a mean formation energy) in 6 of them, by at most 0.8 eV. The larger ones among them had had about 50 to 65 starts on PET-MAD, where later ones have 112."], "first_starts_that_became_something_else_on_PET-MAD": {"Hf(NH)F* + H*": 49, "HfH(NH)F*": 32, "Hf(NH2)F*": 31}, "outcome": "No minimum was found in which it stays whole. In rev-vdW-DF2 the lowest of its starts relaxed to HfH(NH)F*.", "run_times": ["a search for a fragment's poses with the learned potential PET-MAD (85 atoms): 333 s on 16 vCPUs (Intel Xeon).", "relaxations with a learned potential, and not DFT (85 atoms): 37 s on one shared H100.", "rev-vdW-DF2 relaxation of a slab, 3 runs (80 to 85 atoms): 41 to 428 s each on 16 vCPUs (AMD EPYC, Intel Xeon).", "rev-vdW-DF2 single point on a slab, with a search for lower electronic states, 2 runs (80 atoms): 29 to 457 s each on 16 vCPUs (AMD EPYC).", "r²SCAN+rVV10 single point on a slab, with a search for lower electronic states (80 atoms): 399 s on 16 vCPUs (Intel Xeon).", "optB88-vdW single point on a slab, with a search for lower electronic states (80 atoms): 164 s on 16 vCPUs (Intel Xeon).", "RPBE single point on a slab, with a search for lower electronic states (80 atoms): 51 s on 16 vCPUs (AMD EPYC)."]}